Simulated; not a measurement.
{"formula": "MgRh2Al10", "space_group": "Cmcm", "property": "relaxed structure and formation energy", "method": {"name": "r²SCAN", "program": "dft", "known_error": "On alloys and other crystals with few anions or none in our tests, it missed measured formation enthalpies by 0.05 eV per atom and volumes by 1.5% on average. Its competing phases and elements may have used any of our builds. Put on one zero, their energies agreed within 0.13 meV per atom in nine of ten, but about one magnetic run in fifty ended in another state."}, "notes": ["A learned potential took the relaxation's first steps, and DFT finished it. No distortion of lower symmetry was looked for, except any that an order of spins or orbitals brings, so the crystal may be unstable against one.", "The hull is built from a list of measured and predicted phases of these elements, in the same method. Most of those were relaxed by a learned potential and then loosely by DFT, which in a few left the potential's cell as it was.", "In our tests the cohesive energies of 22 transition metals missed by 0.4 eV per atom on average, and a compound carries its elements' errors in proportion.", "The states at the Fermi level are averaged over about 0.1 eV.", "A label such as Al1 counts that element's sites, in the structure's order.", "The formation energy is relative to hcp Mg, fcc Rh and fcc Al.", "Our list of phases has no other structure of this formula, so none was compared."], "values": {"formation_energy_eV_per_atom": -0.423, "energy_above_hull_meV_per_atom": 17, "cohesive_energy_eV_per_atom": 4.15, "band_gap_eV": 0.0, "states_at_fermi_level_per_eV_per_atom": 0.21, "unenhanced_sommerfeld_coefficient_mJ_per_K2_per_mol_of_atoms": 0.48, "density_g_per_cm3": 4.03, "volume_Å3_per_atom": 15.86, "magnetic_order": "none", "dimensions_of_bonding": 3, "is_polar": false, "nearest_neighbours_Å": {"Rh–Al": 2.54, "Al–Al": 2.66, "Mg–Al": 3.09}, "neighbours": {"Mg": "14 Al at 3.09 to 3.31 Å and 4 Rh at 3.42 Å", "Rh": "10 Al (4 at 2.54, 4 at 2.64 and 2 at 2.74 Å) and 2 Mg at 3.42 Å [icosahedron]", "Al1": "2 Rh at 2.54 Å, 8 Al at 2.69 to 2.83 Å and 2 Mg at 3.31 Å [distorted icosahedron]", "Al2": "2 Rh at 2.64 Å, 8 Al at 2.67 to 2.96 Å and 2 Mg at 3.12 and 3.15 Å", "Al3 and Al5": "2 Rh at 2.54 to 2.64 Å, 8 Al at 2.66 to 3.02 Å and 1 Mg at 3.09 to 3.11 Å", "Al4": "9 Al at 2.67 to 3.02 Å, 2 Rh at 2.74 Å and 1 Mg at 3.19 Å"}, "lowest_mixture_of_other_formulas": [{"formula": "Rh2Al9", "space_group": "P2_1/c", "share_of_atoms": 0.846, "formation_energy_eV_per_atom": -0.517, "structure_is_from": "the Materials Project"}, {"formula": "Mg3Al2", "space_group": "P4_132", "share_of_atoms": 0.096, "formation_energy_eV_per_atom": -0.018, "structure_is_from": "OQMD"}, {"formula": "MgAl2", "space_group": "P6_3/mmc", "share_of_atoms": 0.058, "formation_energy_eV_per_atom": -0.012, "structure_is_from": "the Materials Project"}], "energy_above_that_mixture_meV_per_atom": 17}, "structure": {"cell": {"a": 9.05, "b": 10.128, "c": 9}, "sites": [["Mg", "4c", 0, 0.1278, 0.25], ["Rh", "8d", 0.25, 0.25, 0], ["Al", "8e", 0.2264, 0, 0], ["Al", "8f", 0, 0.1498, 0.5991], ["Al", "8f", 0, 0.3768, 0.0514], ["Al", "8g", 0.1476, 0.6259, 0.25], ["Al", "8g", 0.2197, 0.3634, 0.25]], "relaxed_in": "r²SCAN", "before_relaxation": {"source": "a calculated one from the Alexandria database", "space_group": "Cmcm", "cell": {"a": 9.132, "b": 10.183, "c": 9.089}, "sites": [["Mg", "4c", 0, 0.1282, 0.25], ["Rh", "8d", 0.25, 0.25, 0], ["Al", "8e", 0.2258, 0, 0], ["Al", "8f", 0, 0.147, 0.5997], ["Al", "8f", 0, 0.3751, 0.0461], ["Al", "8g", 0.1482, 0.6269, 0.25], ["Al", "8g", 0.2125, 0.363, 0.25]]}}, "notes_on_the_results": {"notes": ["No lower state came from starting with parallel or opposed spins."]}, "run_times": {"relaxation_and_ground_state": ["The learned potential PET-MAD, first guess at the structure, which DFT may not use (26 atoms): 15 s on 4 vCPUs (AMD EPYC).", "r²SCAN single point (26 atoms, 32 k-points, spin-polarised): 26 s on 4 vCPUs (AMD EPYC).", "r²SCAN single point, 8 runs (light settings): from 7 s (26 atoms, 96 k-points) to 21 s (52 atoms, 48 k-points, spin-polarised) on 16 vCPUs (AMD EPYC), summing to 1.8 min.", "r²SCAN relaxation, 2 runs (26 atoms): 17 s (108 k-points, 6 steps) and 20 s (240 k-points, 5 steps) on 16 vCPUs (AMD EPYC).", "r²SCAN single point with band energies (26 atoms, 108 k-points, bands at 103 k-points): 21 s on 16 vCPUs (AMD EPYC).", "Together these used 48 vCPU-minutes."]}}